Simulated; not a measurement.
{"formula": "ZrPtSn", "space_group": "P6_3mc", "property": "plasma frequency and Fermi velocity", "method": {"name": "r²SCAN", "program": "The DFT code and BoltzTraP2 26.3.1", "known_error": "In our tests on 28 metals, its plasma frequencies missed the measured ones by 13% in the median and were mostly too high, most of all in the magnets Fe and FeSn, at 1.7 and 2.6 times the measured."}, "notes": ["BoltzTraP2 interpolated the bands from 850 irreducible k-points. The sums over the Fermi surface are at 300 K, without spin–orbit coupling. The plasma frequency is Drude's, unscreened. All electrons are taken to have one mean free path λ, which isn't calculated. Correlations that make electrons heavier are left out."], "caution": "Some of these results are doubtful; see the notes after them.", "values": {"plasma_frequency_eV": 1.34, "rms_fermi_velocity_1e5_m_per_s": 2.96, "resistivity_times_mean_free_path_1e-16_ohm_m2": 121, "lowest_plasma_frequency_eV": 0.93, "highest_plasma_frequency_eV": 1.51, "resistivity_times_mean_free_path_along_best_axis_1e-16_ohm_m2": 116, "resistivity_times_mean_free_path_along_worst_axis_1e-16_ohm_m2": 134}, "structure": {"cell": {"a": 4.492, "c": 7.064}, "sites": [["Zr", "2a", 0, 0, 0], ["Pt", "2b", "1/3", "2/3", 0.1416], ["Sn", "2b", "1/3", "2/3", 0.756]], "relaxed_in": "r²SCAN", "starting_structure": "a calculated one from the Open Quantum Materials Database"}, "ground_state": {"method": "r²SCAN", "program": "dft", "energy_above_hull_meV_per_atom": 186, "magnetic_order": "none"}, "notes_on_the_results": {"notes": ["The plasma frequency is 1.51 eV in the ab plane and 0.93 along c, with a root mean square of 1.34. On their own k-mesh, these sums have 0.16 states per eV and atom at the Fermi level.", "The resistivity times λ is 116 × 10⁻¹⁶ Ω m² in the ab plane and 134 along c, with a harmonic mean of 121.", "In this method it has few carriers, whose number rests on a slight overlap of the bands, so these figures are only rough.", "The remaining notes are on the crystal's structure and ground state.", "The crystal lies 186 meV per atom above another structure of this formula, one from the Materials Project in space group F-43m."]}, "run_times": {"this_property": ["r²SCAN single point with band energies, 2 runs (6 atoms, 486 k-points): 27 s (bands at 64 k-points) and 41 s (bands at 162 k-points) on 4 vCPUs (Intel Xeon).", "r²SCAN single point with band energies, 5 runs (6 atoms, 486 k-points): from 8 s to 26 s (both of those: bands at 320 k-points) on 16 vCPUs, summing to 84 s.", "BoltzTraP2, band interpolation and Boltzmann transport, 4 runs (6 atoms, 3 bands): from 4 s (162 irreducible k-points) to 12 s (850 irreducible k-points) on 4 vCPUs, summing to 28 s.", "Together these used 29 vCPU-minutes."]}}